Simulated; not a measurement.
{"formula": "CsYP2O7", "space_group": "P2_1/c", "property": "spin–orbit splittings at the band edges", "method": {"name": "r²SCAN with spin–orbit coupling", "program": "dft", "known_error": "In our tests on 11 semiconductors with no atom heavier than tellurium, r²SCAN's split-off energies were typically 5% under the measured ones (in Carrier and Wei, arXiv:cond-mat/0403409), while its gaps are usually too narrow, and its spin splittings have had only one test against measurement (Sakano et al., arXiv:1205.3005)."}, "notes": ["The bands, and so the gap, were made self-consistent with spin–orbit coupling, with no atom moved.", "The crystal has an inversion, which with time reversal keeps every level twofold, so no band's spins are split.", "Coordinates of k are in the reciprocal axes of the conventional cell.", "The remaining notes are on the crystal's structure and ground state.", "The gap in r²SCAN is typically 20 to 30% too narrow, by our tests."], "structure": {"cell": {"a": 7.927, "b": 10.96, "c": 8.811, "beta": 104.36}, "sites": [["Cs", "4e", 0.1976, 0.1877, 0.0544], ["Y", "4e", 0.2364, 0.5989, 0.2532], ["P", "4e", 0.1305, 0.5977, 0.8214], ["P", "4e", 0.4264, 0.6309, 0.6833], ["O", "4e", 0.0042, 0.5042, 0.728], ["O", "4e", 0.084, 0.7262, 0.7587], ["O", "4e", 0.149, 0.5881, 0.9953], ["O", "4e", 0.319, 0.5633, 0.7938], ["O", "4e", 0.3275, 0.6057, 0.5159], ["O", "4e", 0.395, 0.0716, 0.7722], ["O", "4e", 0.4386, 0.7347, 0.2265]], "relaxed_in": "r²SCAN", "starting_structure": "a calculated one from the Materials Project"}, "values": {"r²SCAN_gap_without_the_coupling_eV": 5.9, "r²SCAN_gap_with_the_coupling_eV": 5.9, "valence_top_at": "zone-boundary point k = (0.5, 0, 0)", "conduction_bottom_at": "Γ", "valence_spin_splitting_meV": 0, "valence_spin_splitting_coefficient_α_eV_Å": 0, "conduction_spin_splitting_meV": 0, "conduction_spin_splitting_coefficient_α_eV_Å": 0}, "ground_state": {"method": "r²SCAN", "program": "dft", "energy_above_hull_meV_per_atom": 0, "magnetic_order": "none"}, "notes_on_the_results": {"notes": ["Without the coupling, neither edge is a threefold level that lies clear of the other bands, so no split-off energy is given."]}, "run_times": {"this_property": ["r²SCAN+SOC single point with band energies (44 atoms, 16 k-points, with a search for the band edges over many further k-points): 40 s on 16 vCPUs (AMD EPYC)."]}}